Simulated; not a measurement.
{"series": "Metals through monolayer 1H-MoS₂ with two S vacancies, one in each face and as close as they can be, at 6% biaxial tension", "what_changes": "the metal", "about": "These values are gathered from the members' own records, and the series may have further members that aren't given here. A pair of members is compared in the methods that have both. The methods disagree on it if two put it in opposite orders, each by more than any stated margin, and it's otherwise too close to tell if one is within that margin. Signs are counted likewise. A percentage is null where the mean size is within the margin. Agreement between methods doesn't show that they're right.", "quantities": [{"quantity": "the barrier for one neutral atom to pass through, from where it lands on the upper face (0 where it falls into the opening; a low one can hide a deep trap, as it leaves out the energy to get away), in eV", "methods_and_checks": ["Plane-wave PAW DFT in our DFT code, on a neutral, free-standing sheet. r²SCAN+rVV10 (in TaS₂ and NbS₂, rev-vdW-DF2) relaxed the minima and paths, which the learned potential PET-MAD-S 1.6 proposed, and the other functionals are single points at its structures. The barriers are unchecked, as we found no measured one for a metal's passage through a known opening. Against related measurements, mostly on supported sheets or bulk crystals, r²SCAN+rVV10 missed two of our marks. Taking a top under the free atom's energy plus 0.3 eV as passable, it gave 4 of 5 reported outcomes (3 of them inferred with DFT's help), but not the only one that was blocked, Au at bilayer silica. For K on graphene it gave a binding 46% (0.46 eV) stronger, and a height just over 7% lower, than those on graphite, against marks of 25% and 7%. It met our marks on 6 bond lengths in graphene's holes (1.2% off on average; 4 are EXAFS fits of N-doped carbon powders) and on adatoms' sites and magnetism (5 of 6 right, but not Co's site). The search can miss a lower path or minimum. A second one, with other random starts and twice the effort, moved 5 of 58 random cases' barriers by over 0.1 eV: one down by 0.4 eV (53%), and four up by 8 to 14%. Another learned potential led DFT to a barrier over 0.1 eV lower in 2 of 27 (by 4 to 5%), and to such a deeper minimum in 1 of 28 (by 7% of its binding). Cells about twice as large moved 10 barriers by 0.05 eV on average (1.5% of their mean, but 45% of the smallest), and their binding energies by up to 7%, though the cases that depend most on the k-mesh weren't among them. In 4 cases VASP, on the same structures, differed by up to 0.02 eV in the barrier (at most 8%) and up to 0.13 eV in the binding energy (29% of that one)."], "members": [{"member": "Li", "r²SCAN+rVV10": 1.17, "HSE06+rVV10": 0.0, "rev-vdW-DF2": 1.69, "RPBE": 1.83}, {"member": "Na", "note": "The highest hop stays outside the sheet, on one face, so the crossing itself is easier than the barrier.", "r²SCAN+rVV10": 1.05, "HSE06+rVV10": 0.33, "rev-vdW-DF2": 1.65, "RPBE": 1.62}, {"member": "Al", "note": "In r²SCAN+rVV10 the opening holds the atom 2.0 eV more tightly than the perfect sheet does, so getting away costs more than passing.", "r²SCAN+rVV10": 0.63, "HSE06+rVV10": 0.38, "rev-vdW-DF2": 1.06, "RPBE": 1.06}, {"member": "Ti", "note": "In r²SCAN+rVV10 the cell's moment is 0 μB at the upper landing and 2 at the top, so the barrier assumes that the spin changes freely on the way. In r²SCAN+rVV10 the opening holds the atom 2.4 eV more tightly than the perfect sheet does, so getting away costs more than passing. The program couldn't confirm that the top is a first-order saddle.", "r²SCAN+rVV10": 1.14, "HSE06+rVV10": 1.12, "rev-vdW-DF2": 0.88, "RPBE": 1.2}, {"member": "Cr", "note": "In r²SCAN+rVV10 the cell's moment is 2 μB at the upper landing and 0 at the top, so the barrier assumes that the spin changes freely on the way. In r²SCAN+rVV10 the opening holds the atom 1.4 eV more tightly than the perfect sheet does, so getting away costs more than passing.", "r²SCAN+rVV10": 0.95, "HSE06+rVV10": 0.64, "rev-vdW-DF2": 1.19, "RPBE": 1.48}, {"member": "Ni", "note": "A negative barrier means that those single points put the top's structure under the landing's, so that they show no barrier at that structure. In r²SCAN+rVV10 the opening holds the atom 1.6 eV more tightly than the perfect sheet does, so getting away costs more than passing. The program couldn't confirm that the top is a first-order saddle. Another proposed path gave no reliable top, and could be lower.", "r²SCAN+rVV10": 0.0, "HSE06+rVV10": 0.0, "rev-vdW-DF2": -0.03, "RPBE": 0.01}, {"member": "Cu", "note": "A negative barrier means that those single points put the top's structure under the landing's, so that they show no barrier at that structure. In r²SCAN+rVV10 the opening holds the atom 1.4 eV more tightly than the perfect sheet does, so getting away costs more than passing.", "r²SCAN+rVV10": -0.03, "HSE06+rVV10": -0.04, "rev-vdW-DF2": 0.23, "RPBE": 0.42}, {"member": "Mo", "note": "In r²SCAN+rVV10 the cell's moment is 0 μB at the upper landing and 2 at the top, so the barrier assumes that the spin changes freely on the way. In r²SCAN+rVV10 the opening holds the atom 3.3 eV more tightly than the perfect sheet does, so getting away costs more than passing.", "r²SCAN+rVV10": 1.16, "HSE06+rVV10": 1.29, "rev-vdW-DF2": 0.93, "RPBE": 1.18}, {"member": "Ru", "note": "In r²SCAN+rVV10 the cell's moment is 2 μB at the upper landing and 0 at the top, so the barrier assumes that the spin changes freely on the way. In r²SCAN+rVV10 the opening holds the atom 3.5 eV more tightly than the perfect sheet does, so getting away costs more than passing.", "r²SCAN+rVV10": 0.49, "HSE06+rVV10": 0.44, "rev-vdW-DF2": 0.51, "RPBE": 0.54}, {"member": "Rh", "note": "In r²SCAN+rVV10 the cell's moment is 1 μB at the upper landing and 3 at the top, so the barrier assumes that the spin changes freely on the way. In r²SCAN+rVV10 the opening holds the atom 3.1 eV more tightly than the perfect sheet does, so getting away costs more than passing.", "r²SCAN+rVV10": 0.39, "HSE06+rVV10": 0.38, "rev-vdW-DF2": 0.31, "RPBE": 0.46}, {"member": "Pd", "note": "A negative barrier means that those single points put the top's structure under the landing's, so that they show no barrier at that structure. In r²SCAN+rVV10 the opening holds the atom 1.9 eV more tightly than the perfect sheet does, so getting away costs more than passing.", "r²SCAN+rVV10": 0.12, "HSE06+rVV10": -0.2, "rev-vdW-DF2": 0.37, "RPBE": 0.69}, {"member": "Ag", "note": "In r²SCAN+rVV10 the opening holds the atom 1.9 eV more tightly than the perfect sheet does, so getting away costs more than passing.", "r²SCAN+rVV10": 0.82, "HSE06+rVV10": 0.36, "rev-vdW-DF2": 1.3, "RPBE": 1.64}, {"member": "In", "note": "In r²SCAN+rVV10 the cell's moment is 1 μB at the upper landing and 3 at the top, so the barrier assumes that the spin changes freely on the way. In r²SCAN+rVV10 the opening holds the atom 1.3 eV more tightly than the perfect sheet does, so getting away costs more than passing. At the top an electronic state lies 0.05 eV under the one that the band followed. Its energy is given, though the structure isn't that state's own saddle.", "r²SCAN+rVV10": 0.6, "HSE06+rVV10": 0.16, "rev-vdW-DF2": 1.13, "RPBE": 1.22}, {"member": "Ta", "r²SCAN+rVV10": 1.31, "HSE06+rVV10": 1.15, "rev-vdW-DF2": 1.24, "RPBE": 1.46}, {"member": "W", "r²SCAN+rVV10": 1.23, "HSE06+rVV10": 1.26, "rev-vdW-DF2": 1.05, "RPBE": 1.33}, {"member": "Ir", "note": "In r²SCAN+rVV10 the cell's moment is 1 μB at the upper landing and 3 at the top, so the barrier assumes that the spin changes freely on the way.", "r²SCAN+rVV10": 0.35, "HSE06+rVV10": 0.31, "rev-vdW-DF2": 0.27, "RPBE": 0.41}, {"member": "Pt", "note": "In r²SCAN+rVV10 the opening holds the atom 3.7 eV more tightly than the perfect sheet does, so getting away costs more than passing.", "r²SCAN+rVV10": 0.0, "HSE06+rVV10": 0.0, "rev-vdW-DF2": 0.0, "RPBE": 0.0}, {"member": "Au", "note": "A negative barrier means that those single points put the top's structure under the landing's, so that they show no barrier at that structure. In r²SCAN+rVV10 the opening holds the atom 3.2 eV more tightly than the perfect sheet does, so getting away costs more than passing.", "r²SCAN+rVV10": 0.1, "HSE06+rVV10": -0.04, "rev-vdW-DF2": 0.25, "RPBE": 0.3}], "agreement": {"margin": 0.1, "all methods": {"on_each_member's_sign": {"agree": 12, "disagree": 1, "too_close_to_tell": 5}, "on_each_pair's_order": {"agree": 75, "disagree": 44, "too_close_to_tell": 34}}, "HSE06+rVV10 against r²SCAN+rVV10": {"on_each_member's_sign": {"agree": 12, "disagree": 1, "too_close_to_tell": 5}, "on_each_pair's_order": {"agree": 102, "disagree": 16, "too_close_to_tell": 35}, "mean_difference": -0.219, "mean_absolute_difference_as_percent_of_the_mean_size": 36.9, "mean_absolute_difference_in_changes_between_members_as_percent_of_their_mean_size": 58.9}, "rev-vdW-DF2 against r²SCAN+rVV10": {"on_each_member's_sign": {"agree": 14, "disagree": 0, "too_close_to_tell": 4}, "on_each_pair's_order": {"agree": 107, "disagree": 15, "too_close_to_tell": 31}, "mean_difference": 0.142, "mean_absolute_difference_as_percent_of_the_mean_size": 38.2, "mean_absolute_difference_in_changes_between_members_as_percent_of_their_mean_size": 58.6}, "RPBE against r²SCAN+rVV10": {"on_each_member's_sign": {"agree": 14, "disagree": 0, "too_close_to_tell": 4}, "on_each_pair's_order": {"agree": 113, "disagree": 16, "too_close_to_tell": 24}, "mean_difference": 0.298, "mean_absolute_difference_as_percent_of_the_mean_size": 46.5, "mean_absolute_difference_in_changes_between_members_as_percent_of_their_mean_size": 55.8}}}, {"quantity": "the atom's binding energy in the deepest minimum that was found at the opening with the sheet's atoms in their places, from the free atom (positive where it binds), in eV", "methods_and_checks": ["Plane-wave PAW DFT in our DFT code, on a neutral, free-standing sheet. r²SCAN+rVV10 (in TaS₂ and NbS₂, rev-vdW-DF2) relaxed the minima and paths, which the learned potential PET-MAD-S 1.6 proposed, and the other functionals are single points at its structures. The barriers are unchecked, as we found no measured one for a metal's passage through a known opening. Against related measurements, mostly on supported sheets or bulk crystals, r²SCAN+rVV10 missed two of our marks. Taking a top under the free atom's energy plus 0.3 eV as passable, it gave 4 of 5 reported outcomes (3 of them inferred with DFT's help), but not the only one that was blocked, Au at bilayer silica. For K on graphene it gave a binding 46% (0.46 eV) stronger, and a height just over 7% lower, than those on graphite, against marks of 25% and 7%. It met our marks on 6 bond lengths in graphene's holes (1.2% off on average; 4 are EXAFS fits of N-doped carbon powders) and on adatoms' sites and magnetism (5 of 6 right, but not Co's site). The search can miss a lower path or minimum. A second one, with other random starts and twice the effort, moved 5 of 58 random cases' barriers by over 0.1 eV: one down by 0.4 eV (53%), and four up by 8 to 14%. Another learned potential led DFT to a barrier over 0.1 eV lower in 2 of 27 (by 4 to 5%), and to such a deeper minimum in 1 of 28 (by 7% of its binding). Cells about twice as large moved 10 barriers by 0.05 eV on average (1.5% of their mean, but 45% of the smallest), and their binding energies by up to 7%, though the cases that depend most on the k-mesh weren't among them. In 4 cases VASP, on the same structures, differed by up to 0.02 eV in the barrier (at most 8%) and up to 0.13 eV in the binding energy (29% of that one)."], "members": [{"member": "Li", "r²SCAN+rVV10": 3.14, "HSE06+rVV10": 3.44, "rev-vdW-DF2": 2.78, "RPBE": 2.53}, {"member": "Na", "r²SCAN+rVV10": 2.92, "HSE06+rVV10": 3.21, "rev-vdW-DF2": 2.44, "RPBE": 2.21}, {"member": "Al", "r²SCAN+rVV10": 4.49, "HSE06+rVV10": 5.07, "rev-vdW-DF2": 4.03, "RPBE": 3.38}, {"member": "Ti", "note": "The program couldn't confirm that the top is a first-order saddle.", "r²SCAN+rVV10": 5.82, "HSE06+rVV10": 6.3, "rev-vdW-DF2": 5.7, "RPBE": 5.01}, {"member": "Cr", "r²SCAN+rVV10": 3.57, "HSE06+rVV10": 3.85, "rev-vdW-DF2": 3.48, "RPBE": 2.79}, {"member": "Ni", "note": "The program couldn't confirm that the top is a first-order saddle. Another proposed path gave no reliable top, and could be lower.", "r²SCAN+rVV10": 5.13, "HSE06+rVV10": 4.5, "rev-vdW-DF2": 5.02, "RPBE": 3.93}, {"member": "Cu", "r²SCAN+rVV10": 3.93, "HSE06+rVV10": 3.93, "rev-vdW-DF2": 3.32, "RPBE": 2.67}, {"member": "Mo", "r²SCAN+rVV10": 5.33, "HSE06+rVV10": 5.78, "rev-vdW-DF2": 5.73, "RPBE": 4.51}, {"member": "Ru", "r²SCAN+rVV10": 6.77, "HSE06+rVV10": 6.53, "rev-vdW-DF2": 7.09, "RPBE": 5.7}, {"member": "Rh", "r²SCAN+rVV10": 6.48, "HSE06+rVV10": 6.47, "rev-vdW-DF2": 6.46, "RPBE": 5.14}, {"member": "Pd", "r²SCAN+rVV10": 4.89, "HSE06+rVV10": 4.61, "rev-vdW-DF2": 4.4, "RPBE": 3.45}, {"member": "Ag", "r²SCAN+rVV10": 3.36, "HSE06+rVV10": 3.65, "rev-vdW-DF2": 2.78}, {"member": "In", "note": "At the top an electronic state lies 0.05 eV under the one that the band followed. Its energy is given, though the structure isn't that state's own saddle.", "r²SCAN+rVV10": 3.64, "HSE06+rVV10": 5.06, "rev-vdW-DF2": 2.64, "RPBE": 1.69}, {"member": "Ta", "r²SCAN+rVV10": 8.11, "HSE06+rVV10": 8.67, "rev-vdW-DF2": 7.83, "RPBE": 6.83}, {"member": "W", "r²SCAN+rVV10": 7.13, "HSE06+rVV10": 7.61, "rev-vdW-DF2": 7.35, "RPBE": 6.09}, {"member": "Ir", "r²SCAN+rVV10": 8.3, "HSE06+rVV10": 8.51, "rev-vdW-DF2": 8.16, "RPBE": 6.76}, {"member": "Pt", "r²SCAN+rVV10": 7.27, "HSE06+rVV10": 7.41, "rev-vdW-DF2": 6.74, "RPBE": 5.29}, {"member": "Au", "r²SCAN+rVV10": 4.35, "HSE06+rVV10": 4.7, "rev-vdW-DF2": 3.6, "RPBE": 2.65}]}]}